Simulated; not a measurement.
{"formula": "V4Cr2Ge3C3", "space_group": "C2/c", "property": "relaxed structure and formation energy", "method": {"name": "r²SCAN", "program": "dft", "known_error": "On magnetic metals in our tests, it missed measured formation enthalpies by 0.08 eV per atom and volumes by 2% on average. Its competing phases and elements may have used any of our builds. Put on one zero, their energies agreed within 0.13 meV per atom in nine of ten, but about one magnetic run in fifty ended in another state."}, "notes": ["A learned potential took the relaxation's first steps, and DFT finished it. No distortion of lower symmetry was looked for, except any that an order of spins or orbitals brings, so the crystal may be unstable against one.", "The hull is built from a list of measured and predicted phases of these elements, in the same method. Most of those were relaxed by a learned potential and then loosely by DFT, which in a few left the potential's cell as it was.", "In our tests the cohesive energies of 22 transition metals missed by 0.4 eV per atom on average, and a compound carries its elements' errors in proportion.", "The states at the Fermi level are averaged over about 0.1 eV.", "A label such as V1 counts that element's sites, in the structure's order.", "Our list of phases has no other structure of this formula, so none was compared.", "r²SCAN puts the magnetic metals Cr, Fe and Co too low in energy beside many of their compounds, so one that has been made can seem unstable, most of all where that element is among its competing phases. In our tests, the formation energies of CoSb, Co₂P, Zr₂Co, HfCo₂, FeGe, FeSi and Cr₃Si lay about 0.1 to 0.2 eV per atom above measured ones, but those of Pt's alloys with Cr or Fe (CrPt₃, FePt, FePt₃ and Fe₃Pt) lay about as far below.", "r²SCAN can give a metal moments that are too large, or that the real one lacks, and can choose the wrong order."], "values": {"formation_energy_eV_per_atom": -0.365, "energy_above_hull_meV_per_atom": 31, "cohesive_energy_eV_per_atom": 5.38, "band_gap_eV": 0.0, "states_at_fermi_level_per_eV_per_atom": 0.62, "unenhanced_sommerfeld_coefficient_mJ_per_K2_per_mol_of_atoms": 1.47, "density_g_per_cm3": 6.66, "volume_Å3_per_atom": 11.67, "magnetic_order": "antiferromagnetic", "kind_of_order_is_decided_in_this_method": true, "net_moment_μB_per_formula_unit": 0.0, "dimensions_of_bonding": 3, "is_polar": false, "nearest_neighbours_Å": {"V–C": 2.02, "Cr–C": 2.04, "Cr–Ge": 2.57}, "neighbours": {"V1 and V2": "3 C at 2.02 to 2.03 Å, 3 Ge at 2.60 to 2.63 Å, 4 Cr at 2.74 to 3.01 Å and 5 V at 2.76 to 3.01 Å", "Cr": "3 C (2 at 2.04 and 1 at 2.05 Å), 3 Ge (1 at 2.57, 1 at 2.58 and 1 at 2.59 Å), 1 Cr at 2.72 Å and 8 V at 2.74 to 3.01 Å", "Ge1 and Ge2": "2 Cr at 2.57 to 2.59 Å, 4 V at 2.60 to 2.63 Å and 6 Ge at 2.92 to 3.02 Å", "C1 and C2": "4 V at 2.02 to 2.03 Å and 2 Cr at 2.04 to 2.05 Å [CV₄Cr₂ octahedron, angles 84 to 96°]"}, "lowest_mixture_of_other_formulas": [{"formula": "V6C5", "space_group": "P3_112", "share_of_atoms": 0.458, "formation_energy_eV_per_atom": -0.662, "structure_is_from": "the Materials Project"}, {"formula": "Cr5Ge3", "space_group": "I4/mcm", "share_of_atoms": 0.267, "formation_energy_eV_per_atom": -0.012, "structure_is_from": "the Materials Project"}, {"formula": "V2GeC", "space_group": "P6_3/mmc", "share_of_atoms": 0.167, "formation_energy_eV_per_atom": -0.536, "structure_is_from": "the Materials Project"}, {"formula": "Ge", "share_of_atoms": 0.108}], "energy_above_that_mixture_meV_per_atom": 31}, "structure": {"cell": {"a": 8.958, "b": 5.175, "c": 12.45, "beta": 103.91}, "sites": [["V", "8f", 0.1138, 0.0867, 0.0885], ["V", "8f", 0.2223, 0.0821, 0.4112], ["Cr", "8f", 0.0519, 0.4183, 0.9115], ["Ge", "4e", 0, 0.9084, 0.25], ["Ge", "8f", 0.1636, 0.4196, 0.2502], ["C", "4c", 0.25, 0.25, 0], ["C", "8f", 0.0846, 0.2469, 0.5001]], "relaxed_in": "r²SCAN", "before_relaxation": {"source": "a calculated one from the Open Quantum Materials Database", "space_group": "C2/c", "cell": {"a": 8.963, "b": 5.168, "c": 12.42, "beta": 103.87}, "sites": [["V", "8f", 0.1131, 0.0839, 0.0899], ["V", "8f", 0.2203, 0.0834, 0.41], ["Cr", "8f", 0.0556, 0.4166, 0.9169], ["Ge", "4e", 0, 0.9012, 0.25], ["Ge", "8f", 0.1584, 0.426, 0.2503], ["C", "4c", 0.25, 0.25, 0], ["C", "8f", 0.0835, 0.2495, 0.5]]}}, "notes_on_the_results": {"notes": ["Through its 3 C, each V shares edges with 2 V and 1 Cr, and corners with 5 V (V–C–V 94 to 180°) and 4 Cr. Through its 3 C, Cr shares edges with 2 V and 1 Cr, and corners with 8 V and 1 Cr (Cr–C–Cr 180°). That count leaves out Ge.", "The formation energy is relative to bcc V, antiferromagnetic bcc Cr, diamond Ge and graphite."]}, "run_times": {"relaxation_and_ground_state": ["The learned potential PET-OMat, first guess at the structure, which DFT may not use (24 atoms): 10 s on 4 vCPUs (AMD EPYC).", "r²SCAN single point (24 atoms, 36 k-points, spin-polarised): 37 s on 4 vCPUs (Intel Xeon).", "r²SCAN single point, 21 runs: from 14 s to 3.6 min (both of those: 24 atoms, 144 k-points, spin-polarised, light settings) on 16 vCPUs, summing to 20 min.", "r²SCAN relaxation, 3 runs (spin-polarised): from 58 s (24 atoms, 147 k-points, 5 steps) to 91 s (24 atoms, 147 k-points, 7 steps) on 16 vCPUs, summing to 4.0 min.", "r²SCAN single point with band energies (48 atoms, 192 k-points, bands at 152 k-points, spin-polarised): 3.1 min on 16 vCPUs (AMD EPYC).", "Together these used 7.2 vCPU-hours."]}}